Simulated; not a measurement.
{"formula": "Zn4Si2O7(OH)2·H2O", "space_group": "Imm2", "property": "spin–orbit splittings at the band edges", "method": {"name": "r²SCAN with spin–orbit coupling", "program": "dft", "known_error": "In our tests on 11 semiconductors with no atom heavier than tellurium, r²SCAN's split-off energies were typically 5% under the measured ones (in Carrier and Wei, arXiv:cond-mat/0403409), while its gaps are usually too narrow, and its spin splittings have had only one test against measurement (Sakano et al., arXiv:1205.3005)."}, "notes": ["The bands, and so the gap, were made self-consistent with spin–orbit coupling, with no atom moved.", "Coordinates of k are in the reciprocal axes of the conventional cell.", "The remaining notes are on the crystal's structure and ground state.", "The gap in r²SCAN is typically 20 to 30% too narrow, by our tests."], "values": {"r²SCAN_gap_without_the_coupling_eV": 3.84, "r²SCAN_gap_with_the_coupling_eV": 3.84, "valence_top_at": "near k = (0, 0, 0.6)", "conduction_bottom_at": "Γ", "valence_spin_splitting_meV": 0, "conduction_spin_splitting_meV": 0, "conduction_spin_splitting_coefficient_α_eV_Å": "under 0.05"}, "structure": {"cell": {"a": 8.423, "b": 10.719, "c": 5.089}, "sites": [["Zn", "8e", 0.2029, 0.1623, 0], ["H", "4c", 0.3778, 0, 0.1736], ["H", "4c", 0.411, 0, 0.6481], ["Si", "4d", 0, 0.1465, 0.507], ["O", "2a", 0, 0, 0.5937], ["O", "2b", 0, 0.5, 0.027], ["O", "4c", 0.3041, 0, 0.0277], ["O", "4d", 0, 0.165, 0.1911], ["O", "8e", 0.16, 0.2061, 0.6343]], "relaxed_in": "r²SCAN", "starting_structure": "a calculated one from the Materials Project"}, "ground_state": {"method": "r²SCAN", "program": "dft", "energy_above_hull_meV_per_atom": 14, "magnetic_order": "none"}, "notes_on_the_results": {"notes": ["Without the coupling, neither edge is a threefold level that lies clear of the other bands, so no split-off energy is given.", "Spins at the valence edge: the band's two branches lie within 1 meV of each other. The edge is a valley away from the k-points at which time reversal makes them meet, so it has no linear coefficient.", "Spins at the conduction edge: the band's two branches lie within 1 meV of each other. Near Γ they have no splitting that is linear in k, or one with a coefficient under 0.05 eV Å.", "The remaining notes are on the crystal's structure and ground state.", "The crystal's relaxation began in space group Pnn2 with 40 atoms in the primitive cell, and ended within 0.03 Å of the higher symmetry of space group Imm2."]}, "run_times": {"this_property": ["r²SCAN+SOC single point with band energies (20 atoms, 45 k-points, with a search for the band edges over many further k-points): 36 s on 16 vCPUs (AMD EPYC)."]}}